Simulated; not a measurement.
{"formula": "CaIr2", "space_group": "Fd-3m", "property": "phonon-limited electrical resistivity", "method": {"name": "An attempt at harmonic phonons and their coupling to the electrons by linear response in r²SCAN, without spin–orbit coupling", "program": "dft", "known_error": "In our tests, several metals that have been made had an imaginary phonon in PBEsol, and of the 48 that didn't, three had one in r²SCAN."}, "notes": ["The run wasn't on the structure given, but on the one to which it relaxes again in r²SCAN without moments.", "The remaining notes are on the crystal's structure and ground state.", "A real form can lie above another if it is made at high pressure or temperature. DFT can also misrank two forms, as r²SCAN puts rutile above anatase, and hcp Co above bcc."], "caution": "The crystal's structure or ground state is in some doubt; see the notes after the results.", "values": {"resistivity_300K_microohm_cm": null}, "structure": {"origin_choice": 2, "cell": {"a": 7.53}, "sites": [["Ca", "8a", 0.125, 0.125, 0.125], ["Ir", "16d", 0.5, 0.5, 0.5]], "relaxed_in": "r²SCAN", "starting_structure": "a calculated one from the Materials Project"}, "ground_state": {"method": "r²SCAN", "program": "dft", "energy_above_hull_meV_per_atom": 21, "magnetic_order": "ferromagnetic"}, "notes_on_the_results": {"notes": ["No value is given. The ground state has moments, which a run in PBEsol didn't keep, and this calculation is of the crystal without them.", "In r²SCAN it has an imaginary harmonic phonon, of 3.3i meV at q = (0.5, 0.5, 0.5) in the reciprocal axes of the cell that is given. The crystal may distort, or be held by its atoms' own motion, or the functional may be wrong. A mode this small can also come from too few k-points. Over the two modes of that frequency, Ir has 84% of the atoms' mean square displacement and Ca 16%. Of the mean square motion between Ir and its nearest neighbours (Ir), 33% is along the bonds and the rest across them. There were 3 runs, in which the phonons' mesh, the k-points and the Fermi surface's mesh stood for supercells of the following widths. At 13, 39 and 104 Å, some phonons came out imaginary between the calculated wavevectors. At 16, 32 and 117 Å, a calculated phonon was imaginary, at 0.9i meV. At 21, 43 and 117 Å, a calculated phonon was imaginary, at 3.3i meV.", "The remaining notes are on the crystal's structure and ground state.", "The crystal lies 21 meV per atom above another structure of this formula, one built by analogy with a form of MgIr₂, in space group P6_3/mmc.", "DFT often gives a metal weak moments that the real one lacks, so this one's may not be real.", "Spin–orbit coupling takes the ground state's density of states at the Fermi level from 0.61 to 0.90 per eV per atom. So large a change may come from a sharp peak, and is then unreliable.", "Spin–orbit coupling takes the ground state's largest spin moment from 0.22 to 0.10 μB."]}, "run_times": {"this_property": ["r²SCAN single point, 2 runs (6 atoms): 5 s (5×5×5 k-mesh) and 9 s (1,024 k-points) on 4 vCPUs (AMD EPYC).", "r²SCAN relaxation (6 atoms, 7×7×7 k-mesh, 4 steps): 8 s on 4 vCPUs (AMD EPYC).", "r²SCAN DFPT electron–phonon coupling with its ground state, Boltzmann resistivity and Eliashberg equations, completed despite an imaginary phonon, 2 runs (6 atoms): 4.8 min (6×6×6 k-mesh, 3×3×3 q-mesh, 22×22×22 fine k- and q-mesh) and 11 min (432 k-points, 16-point q-mesh, 8,192-point fine k- and q-mesh) on 16 vCPUs (AMD EPYC).", "r²SCAN DFPT electron–phonon coupling with its ground state, Boltzmann resistivity and Eliashberg equations, stopped early after an imaginary phonon (6 atoms, 8×8×8 k-mesh, 4×4×4 q-mesh): 1.7 min on 60 vCPUs (Intel Xeon).", "Together these used 6.1 vCPU-hours."]}}